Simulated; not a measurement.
{"formula": "Sr3Sc(BO3)3", "space_group": "R-3", "property": "effective masses", "method": {"name": "r²SCAN without spin–orbit coupling or phonons, as the bare bands' conductivity masses, averaged over each edge's carriers at 300 K", "program": "The DFT code and BoltzTraP2 26.3.1"}, "notes": ["A carrier's mass is the harmonic mean over directions.", "The distance to the next band is the least at one k-point, among the states within 0.1 eV of the edge.", "A density-of-states mass gives the effective density of states at 300 K, and can lie under the conductivity mass where a band isn't parabolic.", "Coordinates of k are in the reciprocal axes of the conventional cell.", "The remaining notes are on the crystal's structure and ground state.", "The gap in r²SCAN is typically 20 to 30% too narrow, by our tests."], "caution": "Some of these results are doubtful; see the notes after them.", "structure": {"cell": {"a": 12.121, "c": 9.193}, "sites": [["Sr", "18f", 0.0404, 0.4709, 0.3088], ["Sc", "3a", 0, 0, 0], ["Sc", "3b", 0, 0, 0.5], ["B", "18f", 0.0569, 0.1931, 0.2334], ["O", "18f", 0.0057, 0.2644, 0.1859], ["O", "18f", 0.0339, 0.8789, 0.1394], ["O", "18f", 0.0528, 0.1645, 0.3799]], "relaxed_in": "r²SCAN", "starting_structure": "a measured one from the Crystallography Open Database"}, "values": {"electron_mass_mₑ": 20, "electron_masses_by_direction_mₑ": {"in the ab plane": 25, "along c": 15}, "electron_density_of_states_mass_mₑ": 16, "effective_density_of_conduction_states_at_300_K_per_cm3": 1.6e+21, "conduction_bottom_at": "Γ", "distance_to_the_next_conduction_band_eV": 0.0, "hole_mass_mₑ": 8.1, "hole_masses_by_direction_mₑ": {"in the ab plane": 9.5, "along c": 6.2}, "hole_density_of_states_mass_mₑ": 15, "effective_density_of_valence_states_at_300_K_per_cm3": 1.5e+21, "valence_top_at": "near k = (0.67, −0.56, 0.17)", "distance_to_the_next_valence_band_eV": 0.0}, "ground_state": {"method": "r²SCAN", "program": "dft", "energy_above_hull_meV_per_atom": 0, "magnetic_order": "none"}, "notes_on_the_results": {"notes": ["Two bands meet at the conduction bottom."], "on_the_method": {"known_error": "We have no test on bands as narrow as its electrons' and holes', whose masses depend strongly on the functional, and whose real carriers often hop as small polarons."}}, "run_times": {"this_property": ["r²SCAN single point with band energies, 5 runs (32 atoms, 3×3×3 k-mesh): from 6 s (bands at 21 k-points) to 50 s (bands at 320 k-points) on 16 vCPUs (AMD EPYC), summing to 2.5 min.", "r²SCAN single point with band energies (32 atoms, 3×3×3 k-mesh, bands at 1 k-point): 15 s on 4 vCPUs (Intel Xeon).", "BoltzTraP2, band interpolation and Boltzmann transport (32 atoms, 12 bands, 243 irreducible k-points): 6 s on 4 vCPUs (AMD EPYC).", "Together these used 42 vCPU-minutes."]}}